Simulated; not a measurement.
{"formula": "RbTlFeBr4", "space_group": "P2_1", "property": "relaxed structure and formation energy", "method": {"name": "r²SCAN+U+rVV10 (U = 2.5 eV on Fe)", "program": "our DFT code", "known_error": "On oxides and halides with a U in our tests, it missed measured formation enthalpies by 0.03 eV per atom and volumes by 2% on average. Its competing phases and elements may have used any of our builds. Put on one zero, their energies agreed within 0.13 meV per atom in nine of ten, but about one magnetic run in fifty ended in another state."}, "notes": ["A learned potential took the relaxation's first steps, and DFT finished it. No distortion of lower symmetry was looked for, except any that an order of spins or orbitals brings, so the crystal may be unstable against one.", "The values with spin–orbit coupling rest on a further run, with no atom moved and the spins started along c. All the others leave it out. In our tests on six compounds, our DFT code and VASP differed by 0.01 eV per atom on average in the coupling's effect on the formation energy.", "The hull is built from a list of measured and predicted phases of these elements, in the same method. Most of those were relaxed by a learned potential and then loosely by DFT, which in a few left the potential's cell as it was.", "The energies of the metals with a U, and of O₂, F₂ and Cl₂, each have a shift that is fitted to measured formation enthalpies.", "A label such as Br1 counts that element's sites, in the structure's order.", "The formation energy is relative to bcc Rb, hcp Tl, Fe's fitted energy and solid Br₂.", "Our list of phases has no other structure of this formula, so none was compared.", "In our tests on five chlorides and bromides, the gap in r²SCAN with a U was up to 1.5 eV too narrow.", "r²SCAN+U+rVV10 can choose the wrong magnetic order, or give one to a crystal that really has none.", "With a U, an order of the d orbitals can distort a crystal far more than it really does."], "caution": "Some of these results are doubtful; see the notes after them.", "structure": {"cell": {"a": 7.162, "b": 7.388, "c": 9.417, "beta": 109.73}, "sites": [["Rb", "2a", 0.1995, 0, 0.0388], ["Tl", "2a", 0.2795, 0.0029, 0.578], ["Fe", "2a", 0.2145, 0.4933, 0.7818], ["Br", "2a", 0.0166, 0.2509, 0.2826], ["Br", "2a", 0.0237, 0.74, 0.2892], ["Br", "2a", 0.3678, 0.4973, 0.0583], ["Br", "2a", 0.4257, 0.4746, 0.6284]], "relaxed_in": "r²SCAN+U+rVV10 (U = 2.5 eV on Fe)", "before_relaxation": {"source": "a calculated one from the Alexandria database", "space_group": "P2_1/m", "cell": {"a": 7.534, "b": 7.581, "c": 9.526, "beta": 108.19}, "sites": [["Rb", "2e", 0.2137, 0.25, 0.0453], ["Tl", "2e", 0.2656, 0.25, 0.5634], ["Fe", "2e", 0.7816, 0.25, 0.2129], ["Br", "2e", 0.5796, 0.25, 0.3676], ["Br", "2e", 0.6289, 0.25, 0.947], ["Br", "4f", 0.0014, 0.5003, 0.7218]]}}, "values": {"formation_energy_eV_per_atom": -1.188, "energy_above_hull_meV_per_atom": 35, "band_gap_eV": 2.77, "gap_is_direct": false, "least_direct_gap_eV": 2.83, "density_g_per_cm3": 4.71, "volume_Å3_per_atom": 33.5, "magnetic_order": "antiferromagnetic", "kind_of_order_is_decided_in_this_method": true, "net_moment_μB_per_formula_unit": 0.0, "formation_energy_with_spin_orbit_eV_per_atom": -1.16, "band_gap_with_spin_orbit_eV": 2.73, "dimensions_of_bonding": 3, "is_polar": true, "nearest_neighbours_Å": {"Fe–Br": 2.42, "Tl–Br": 3.32, "Rb–Br": 3.37}, "neighbours": {"Rb": "9 Br at 3.37 to 3.89 Å and 2 Fe at 3.88 and 3.96 Å", "Tl": "7 Br at 3.32 to 3.62 Å [1 more Br at 4.03 Å]", "Fe": "4 Br (1 at 2.42, 2 at 2.46 and 1 at 2.47 Å) [FeBr₄ tetrahedron, angles 100 to 119°]", "Br1 and Br2": "1 Fe at 2.46 to 2.47 Å, 2 Tl at 3.33 to 3.40 Å and 2 Rb at 3.43 to 3.58 Å", "Br3": "1 Fe at 2.46 Å, 1 Tl at 3.50 Å and 4 Rb (1 at 3.52, 2 at 3.85 and 1 at 3.89 Å)", "Br4": "1 Fe at 2.42 Å, 2 Tl at 3.32 and 3.62 Å and 1 Rb at 3.37 Å"}, "shortest_distances_of_other_pairs_Å": {"Tl–Fe": 3.99}, "lowest_mixture_of_other_formulas": [{"formula": "RbFeBr3", "space_group": "P6_3/mmc", "share_of_atoms": 0.714, "formation_energy_eV_per_atom": -1.331, "structure_is_by_analogy": true}, {"formula": "TlBr", "space_group": "Pm-3m", "share_of_atoms": 0.286, "formation_energy_eV_per_atom": -0.954, "structure_is_from": "the Materials Project"}], "energy_above_that_mixture_meV_per_atom": 35}, "notes_on_the_results": {"notes": ["The lowest orders that were compared lie within 1 meV per magnetic atom of each other, so in this method the crystal would order only below about 10 K, if at all, unless other pairs of spins couple more strongly.", "The crystal's relaxation began in space group P2_1/m with 14 atoms in the primitive cell, and didn't keep that symmetry.", "Through its 7 Br, Tl shares edges with 2 Tl and 2 Fe, and corners with 2 Tl and 3 Fe. Through its 4 Br, Fe shares edges with 2 Tl, and corners with 3 Tl. That count leaves out Rb.", "Occupations of the d shells' natural orbitals, out of 1 for each spin, with U = 2.5 eV on Fe: Fe, majority 1.00 × 5 and minority 0.99, 0.11 × 2, 0.07, 0.05.", "The electrons with a U may settle in several states, and this is the lowest that a search found in this cell. The orbitals with a U have less symmetry than the starting structure, and the atoms were free to follow.", "The band gap is indirect, from the zone-boundary point k = (0.5, 0.5, −0.5) to the zone-boundary point k = (0, 0.5, 0.5). The least direct gap lies at the zone-boundary point k = (0.5, 0.5, −0.5). Here k is in the reciprocal axes of the conventional cell."]}, "run_times": {"relaxation_and_ground_state": ["The learned potential PET-OMat, first guess at the structure, which DFT may not use (14 atoms): 9 s on 4 vCPUs (Intel Xeon).", "Our DFT code, r²SCAN+U+rVV10 single point, 13 runs (spin-polarised): from 5 s (14 atoms, 3×3×3 k-mesh) to 31 s (28 atoms, 12 k-points, light settings) on 16 vCPUs, summing to 4.0 min.", "Our DFT code, r²SCAN+U+rVV10 single point, 7 runs (14 atoms, 24 k-points): from 21 s (light settings) to 57 s (spin-polarised) on 4 vCPUs (Intel Xeon), summing to 5.3 min.", "Our DFT code, r²SCAN+U+rVV10 search for the lowest filling of the orbitals, 3 runs (14 atoms, 6 k-points, spin-polarised, light settings): 72 s to 6.5 min each on 4 vCPUs (Intel Xeon), summing to 14 min.", "Our DFT code, r²SCAN+U+rVV10 relaxation, 5 runs (14 atoms, spin-polarised): from 14 s (24 k-points, 2 steps) to 99 s (90 k-points, 2 steps) on 16 vCPUs (Intel Xeon), summing to 4.3 min.", "Our DFT code, r²SCAN+U+rVV10 single point with band energies, 4 runs (14 atoms, spin-polarised): from 25 s (90 k-points, bands at 51 k-points) to 37 s (18 k-points, bands at 18 k-points) on 16 vCPUs, summing to 2.0 min.", "Our DFT code, r²SCAN+U+rVV10+SOC single point with band energies (14 atoms, 18 k-points, bands at 18 k-points): 51 s on 16 vCPUs (Intel Xeon).", "Together these used 4.3 vCPU-hours."]}}